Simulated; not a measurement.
{"series": "Quadrupole couplings: pairs of H in oxygen vacancies in amorphous In–Ga–Zn oxides with Ga:Zn = 1:2", "what_changes": "In's share of the cations, and the rate of cooling where the members' names differ in it", "about": "These values are gathered from the members' own records, and the series may have further members that aren't given here. A pair of members is compared in the methods that have both. The methods disagree on it if two put it in opposite orders, each by more than any stated margin, and it's otherwise too close to tell if one is within that margin. Signs are counted likewise. A percentage is null where the mean size is within the margin. Agreement between methods doesn't show that they're right.", "quantities": [{"quantity": "the mean over a film of the size of ²H's C_Q at a hydroxyl's H at charge +2, in MHz", "methods_and_checks": ["Plane-wave PAW DFT in VASP 6.6.1, with the potentials In_d, Ga_d_GW, Zn, O and H, at 450 eV, in a periodic amorphous cell of about 72 metal atoms, made self-consistent at the one k-point (¼, ¼, ¼). Each run begins with a rough one in PBEsol, which in a charged cell gives a BRMIX warning, as it starts from neutral atoms. Every run is a single point at a structure that r²SCAN relaxed in our DFT code, in a cell that a learned potential had quenched. A defect's structure is a minimum from a search about one site. It needn't be the lowest there, nor its charge the stable one. The cell has one defect for about 100 O, and a uniform background cancels any charge. Its O are matched to the perfect film's by the least movement, which also names any vacant site, and a distance from the defect is from the nearest of that site and its H. r²SCAN and LAK are meta-GGAs, and HSE06 is a screened hybrid. A quadrupole coupling, as NMR sees it, is C_Q = eQV_zz/h, where V_zz is the largest principal value in size of the electric field gradient at the nucleus, with the atoms at rest and no spin. η is that tensor's asymmetry, from 0 to 1, and near 1 the sign of C_Q means little. Q is 2.85783 for ²H, −25.58 for ¹⁷O, 772 for ¹¹⁵In, 107 for ⁷¹Ga and 122 for ⁶⁷Zn, in mb (Pyykkö, Mol. Phys. 116, 1328, 2018), the last good to 8%. The cores are frozen, so their polarisation is left out. The atoms described are any H, any hydroxyl's O, the nearest metal to any H on metal and, where electrons are trapped, the nearby metal or pair of metals whose spheres gain most s electrons in r²SCAN. Beside an H, those must also match the metals that hold the electrons in our DFT code. If that leaves no O or no metal, the most changed one is added, which is that within 4 Å whose 1s level the defect moves most, up or down. In, Ga and Zn count as bonded to O within 2.65, 2.35 and 2.5 Å, and to H within 2.45, 2.2 and 2.25, and H to O within 1.3. Against PySCF's r²SCAN with all electrons in 11 small molecules, the gradients at In, Ga and Zn were on average 10 to 12% too small with the usual potentials, and 2 to 4% with semicore ones, which free the next s and p shells. With either they were about 4% too small at O, and 3% too large at H. In four cells of amorphous InGaZnO₄, semicore potentials raised In's by 10%, Ga's by 9% and Zn's by 4%. No value here is corrected for that. In five defects' cells with the usual potentials, a cutoff of 600 eV or four k-points moved an element's in r²SCAN by under 1% on average. No larger cell was tried, and no second code has repeated a film. Against seven measured couplings of Zn, Ga and O in crystalline oxides and hydroxides, r²SCAN's median miss was 20%, which misses our bar of 15%, LAK's 20% and HSE06's 18%. r²SCAN's were 20 to 26% too small at three Ga, 43% at the one Zn, and up to 17% too large at three O. With semicore potentials, which we tried afterwards, its median miss was 18%. We found none at In or H, or in a film. Sites with no such form, which can be most of them, give no value. Two sites that lead to one form count once, and a quantity is over those that have it in all its methods. The methods share their atoms, so they can agree on a difference that is only the sample's scatter."], "members": [{"member": "In:Ga:Zn = 0:1:2, cooled at 30 K/ps", "note": "Over 7 values, with a standard error of about 0.022. In 1, the form leaves a lasting rearrangement of the film.", "r²SCAN": 0.229, "LAK": 0.228, "HSE06": 0.23}, {"member": "In:Ga:Zn = 1:3:6, cooled at 10 K/ps", "note": "Over 8 values, with a standard error of about 0.011. In 1, the form relaxes to another structure in HSE06. In 1, the form leaves a lasting rearrangement of the film.", "r²SCAN": 0.237, "LAK": 0.236, "HSE06": 0.238}, {"member": "In:Ga:Zn = 1:1:2, cooled at 30 K/ps", "note": "Over 8 values, with a standard error of about 0.015. In 1, the form leaves a lasting rearrangement of the film.", "r²SCAN": 0.258, "LAK": 0.258, "HSE06": 0.26}, {"member": "In:Ga:Zn = 2:1:2, cooled at 10 K/ps", "note": "Over 7 values, with a standard error of about 0.017. In 2, the form relaxes to another structure in HSE06. In 1, the form leaves a lasting rearrangement of the film.", "r²SCAN": 0.221, "LAK": 0.22, "HSE06": 0.222}, {"member": "In:Ga:Zn = 3:1:2, cooled at 10 K/ps", "note": "Over 7 values, with a standard error of about 0.024. In 2, the form leaves a lasting rearrangement of the film.", "r²SCAN": 0.234, "LAK": 0.233, "HSE06": 0.235}], "agreement": {"margin": 0.034, "all methods": {"on_each_member's_sign": {"agree": 5, "disagree": 0}, "on_each_pair's_order": {"agree": 1, "disagree": 0, "too_close_to_tell": 9}}, "LAK against r²SCAN": {"on_each_member's_sign": {"agree": 5, "disagree": 0}, "on_each_pair's_order": {"agree": 1, "disagree": 0, "too_close_to_tell": 9}, "mean_difference": -0.0008, "mean_absolute_difference_as_percent_of_the_mean_size": 0.3, "mean_absolute_difference_in_changes_between_members_as_percent_of_their_mean_size": null}, "HSE06 against r²SCAN": {"on_each_member's_sign": {"agree": 5, "disagree": 0}, "on_each_pair's_order": {"agree": 1, "disagree": 0, "too_close_to_tell": 9}, "mean_difference": 0.0012, "mean_absolute_difference_as_percent_of_the_mean_size": 0.5, "mean_absolute_difference_in_changes_between_members_as_percent_of_their_mean_size": null}}}, {"quantity": "the mean over a film of the size of ²H's C_Q at an H on metal at charge +2, in MHz", "methods_and_checks": ["Plane-wave PAW DFT in VASP 6.6.1, with the potentials In_d, Ga_d_GW, Zn, O and H, at 450 eV, in a periodic amorphous cell of about 72 metal atoms, made self-consistent at the one k-point (¼, ¼, ¼). Each run begins with a rough one in PBEsol, which in a charged cell gives a BRMIX warning, as it starts from neutral atoms. Every run is a single point at a structure that r²SCAN relaxed in our DFT code, in a cell that a learned potential had quenched. A defect's structure is a minimum from a search about one site. It needn't be the lowest there, nor its charge the stable one. The cell has one defect for about 100 O, and a uniform background cancels any charge. Its O are matched to the perfect film's by the least movement, which also names any vacant site, and a distance from the defect is from the nearest of that site and its H. r²SCAN and LAK are meta-GGAs, and HSE06 is a screened hybrid. A quadrupole coupling, as NMR sees it, is C_Q = eQV_zz/h, where V_zz is the largest principal value in size of the electric field gradient at the nucleus, with the atoms at rest and no spin. η is that tensor's asymmetry, from 0 to 1, and near 1 the sign of C_Q means little. Q is 2.85783 for ²H, −25.58 for ¹⁷O, 772 for ¹¹⁵In, 107 for ⁷¹Ga and 122 for ⁶⁷Zn, in mb (Pyykkö, Mol. Phys. 116, 1328, 2018), the last good to 8%. The cores are frozen, so their polarisation is left out. The atoms described are any H, any hydroxyl's O, the nearest metal to any H on metal and, where electrons are trapped, the nearby metal or pair of metals whose spheres gain most s electrons in r²SCAN. Beside an H, those must also match the metals that hold the electrons in our DFT code. If that leaves no O or no metal, the most changed one is added, which is that within 4 Å whose 1s level the defect moves most, up or down. In, Ga and Zn count as bonded to O within 2.65, 2.35 and 2.5 Å, and to H within 2.45, 2.2 and 2.25, and H to O within 1.3. Against PySCF's r²SCAN with all electrons in 11 small molecules, the gradients at In, Ga and Zn were on average 10 to 12% too small with the usual potentials, and 2 to 4% with semicore ones, which free the next s and p shells. With either they were about 4% too small at O, and 3% too large at H. In four cells of amorphous InGaZnO₄, semicore potentials raised In's by 10%, Ga's by 9% and Zn's by 4%. No value here is corrected for that. In five defects' cells with the usual potentials, a cutoff of 600 eV or four k-points moved an element's in r²SCAN by under 1% on average. No larger cell was tried, and no second code has repeated a film. Against seven measured couplings of Zn, Ga and O in crystalline oxides and hydroxides, r²SCAN's median miss was 20%, which misses our bar of 15%, LAK's 20% and HSE06's 18%. r²SCAN's were 20 to 26% too small at three Ga, 43% at the one Zn, and up to 17% too large at three O. With semicore potentials, which we tried afterwards, its median miss was 18%. We found none at In or H, or in a film. Sites with no such form, which can be most of them, give no value. Two sites that lead to one form count once, and a quantity is over those that have it in all its methods. The methods share their atoms, so they can agree on a difference that is only the sample's scatter."], "members": [{"member": "In:Ga:Zn = 0:1:2, cooled at 30 K/ps", "note": "Over 7 values, with a standard error of about 0.007. In 1, the form leaves a lasting rearrangement of the film.", "r²SCAN": 0.059, "LAK": 0.061, "HSE06": 0.06}, {"member": "In:Ga:Zn = 1:3:6, cooled at 10 K/ps", "note": "Over 8 values, with a standard error of about 0.006. In 1, the form relaxes to another structure in HSE06. In 1, the form leaves a lasting rearrangement of the film.", "r²SCAN": 0.062, "LAK": 0.065, "HSE06": 0.064}, {"member": "In:Ga:Zn = 1:1:2, cooled at 30 K/ps", "note": "Over 8 values, with a standard error of about 0.004. In 1, the form leaves a lasting rearrangement of the film.", "r²SCAN": 0.047, "LAK": 0.049, "HSE06": 0.049}, {"member": "In:Ga:Zn = 2:1:2, cooled at 10 K/ps", "note": "Over 7 values, with a standard error of about 0.007. In 2, the form relaxes to another structure in HSE06. In 1, the form leaves a lasting rearrangement of the film.", "r²SCAN": 0.055, "LAK": 0.057, "HSE06": 0.056}, {"member": "In:Ga:Zn = 3:1:2, cooled at 10 K/ps", "note": "Over 7 values, with a standard error of about 0.006. In 2, the form leaves a lasting rearrangement of the film.", "r²SCAN": 0.047, "LAK": 0.049, "HSE06": 0.048}], "agreement": {"margin": 0.009, "all methods": {"on_each_member's_sign": {"agree": 5, "disagree": 0}, "on_each_pair's_order": {"agree": 4, "disagree": 0, "too_close_to_tell": 6}}, "LAK against r²SCAN": {"on_each_member's_sign": {"agree": 5, "disagree": 0}, "on_each_pair's_order": {"agree": 4, "disagree": 0, "too_close_to_tell": 6}, "mean_difference": 0.0022, "mean_absolute_difference_as_percent_of_the_mean_size": 4.1, "mean_absolute_difference_in_changes_between_members_as_percent_of_their_mean_size": null}, "HSE06 against r²SCAN": {"on_each_member's_sign": {"agree": 5, "disagree": 0}, "on_each_pair's_order": {"agree": 4, "disagree": 0, "too_close_to_tell": 6}, "mean_difference": 0.0014, "mean_absolute_difference_as_percent_of_the_mean_size": 2.6, "mean_absolute_difference_in_changes_between_members_as_percent_of_their_mean_size": null}}}, {"quantity": "the mean over a film of the size of ²H's C_Q at an H on metal at charge 0, in MHz", "methods_and_checks": ["Plane-wave PAW DFT in VASP 6.6.1, with the potentials In_d, Ga_d_GW, Zn, O and H, at 450 eV, in a periodic amorphous cell of about 72 metal atoms, made self-consistent at the one k-point (¼, ¼, ¼). Each run begins with a rough one in PBEsol, which in a charged cell gives a BRMIX warning, as it starts from neutral atoms. Every run is a single point at a structure that r²SCAN relaxed in our DFT code, in a cell that a learned potential had quenched. A defect's structure is a minimum from a search about one site. It needn't be the lowest there, nor its charge the stable one. The cell has one defect for about 100 O, and a uniform background cancels any charge. Its O are matched to the perfect film's by the least movement, which also names any vacant site, and a distance from the defect is from the nearest of that site and its H. r²SCAN and LAK are meta-GGAs, and HSE06 is a screened hybrid. A quadrupole coupling, as NMR sees it, is C_Q = eQV_zz/h, where V_zz is the largest principal value in size of the electric field gradient at the nucleus, with the atoms at rest and no spin. η is that tensor's asymmetry, from 0 to 1, and near 1 the sign of C_Q means little. Q is 2.85783 for ²H, −25.58 for ¹⁷O, 772 for ¹¹⁵In, 107 for ⁷¹Ga and 122 for ⁶⁷Zn, in mb (Pyykkö, Mol. Phys. 116, 1328, 2018), the last good to 8%. The cores are frozen, so their polarisation is left out. The atoms described are any H, any hydroxyl's O, the nearest metal to any H on metal and, where electrons are trapped, the nearby metal or pair of metals whose spheres gain most s electrons in r²SCAN. Beside an H, those must also match the metals that hold the electrons in our DFT code. If that leaves no O or no metal, the most changed one is added, which is that within 4 Å whose 1s level the defect moves most, up or down. In, Ga and Zn count as bonded to O within 2.65, 2.35 and 2.5 Å, and to H within 2.45, 2.2 and 2.25, and H to O within 1.3. Against PySCF's r²SCAN with all electrons in 11 small molecules, the gradients at In, Ga and Zn were on average 10 to 12% too small with the usual potentials, and 2 to 4% with semicore ones, which free the next s and p shells. With either they were about 4% too small at O, and 3% too large at H. In four cells of amorphous InGaZnO₄, semicore potentials raised In's by 10%, Ga's by 9% and Zn's by 4%. No value here is corrected for that. In five defects' cells with the usual potentials, a cutoff of 600 eV or four k-points moved an element's in r²SCAN by under 1% on average. No larger cell was tried, and no second code has repeated a film. Against seven measured couplings of Zn, Ga and O in crystalline oxides and hydroxides, r²SCAN's median miss was 20%, which misses our bar of 15%, LAK's 20% and HSE06's 18%. r²SCAN's were 20 to 26% too small at three Ga, 43% at the one Zn, and up to 17% too large at three O. With semicore potentials, which we tried afterwards, its median miss was 18%. We found none at In or H, or in a film. Sites with no such form, which can be most of them, give no value. Two sites that lead to one form count once, and a quantity is over those that have it in all its methods. The methods share their atoms, so they can agree on a difference that is only the sample's scatter."], "members": [{"member": "In:Ga:Zn = 0:1:2, cooled at 30 K/ps", "note": "Over 14 values, with a standard error of about 0.005. In 6, the form leaves a lasting rearrangement of the film.", "r²SCAN": 0.066, "LAK": 0.068, "HSE06": 0.067}, {"member": "In:Ga:Zn = 1:3:6, cooled at 10 K/ps", "note": "Over 16 values, with a standard error of about 0.004. In 2, the form leaves a lasting rearrangement of the film.", "r²SCAN": 0.062, "LAK": 0.064, "HSE06": 0.063}, {"member": "In:Ga:Zn = 1:1:2, cooled at 30 K/ps", "note": "Over 16 values, with a standard error of about 0.003. In 4, the form leaves a lasting rearrangement of the film.", "r²SCAN": 0.065, "LAK": 0.067, "HSE06": 0.066}, {"member": "In:Ga:Zn = 2:1:2, cooled at 10 K/ps", "note": "Over 14 values, with a standard error of about 0.004. In 6, the form leaves a lasting rearrangement of the film.", "r²SCAN": 0.06, "LAK": 0.062, "HSE06": 0.062}, {"member": "In:Ga:Zn = 3:1:2, cooled at 10 K/ps", "note": "Over 16 values, with a standard error of about 0.004. In 6, the form leaves a lasting rearrangement of the film. In 2, the form lies over another that a wider search found at its site.", "r²SCAN": 0.057, "LAK": 0.06, "HSE06": 0.059}], "agreement": {"margin": 0.007, "all methods": {"on_each_member's_sign": {"agree": 5, "disagree": 0}, "on_each_pair's_order": {"agree": 1, "disagree": 0, "too_close_to_tell": 9}}, "LAK against r²SCAN": {"on_each_member's_sign": {"agree": 5, "disagree": 0}, "on_each_pair's_order": {"agree": 1, "disagree": 0, "too_close_to_tell": 9}, "mean_difference": 0.0022, "mean_absolute_difference_as_percent_of_the_mean_size": 3.5, "mean_absolute_difference_in_changes_between_members_as_percent_of_their_mean_size": null}, "HSE06 against r²SCAN": {"on_each_member's_sign": {"agree": 5, "disagree": 0}, "on_each_pair's_order": {"agree": 1, "disagree": 0, "too_close_to_tell": 9}, "mean_difference": 0.0014, "mean_absolute_difference_as_percent_of_the_mean_size": 2.3, "mean_absolute_difference_in_changes_between_members_as_percent_of_their_mean_size": null}}}, {"quantity": "the mean over a film of the size of ¹⁷O's C_Q at a hydroxyl's O at charge +2, in MHz", "methods_and_checks": ["Plane-wave PAW DFT in VASP 6.6.1, with the potentials In_d, Ga_d_GW, Zn, O and H, at 450 eV, in a periodic amorphous cell of about 72 metal atoms, made self-consistent at the one k-point (¼, ¼, ¼). Each run begins with a rough one in PBEsol, which in a charged cell gives a BRMIX warning, as it starts from neutral atoms. Every run is a single point at a structure that r²SCAN relaxed in our DFT code, in a cell that a learned potential had quenched. A defect's structure is a minimum from a search about one site. It needn't be the lowest there, nor its charge the stable one. The cell has one defect for about 100 O, and a uniform background cancels any charge. Its O are matched to the perfect film's by the least movement, which also names any vacant site, and a distance from the defect is from the nearest of that site and its H. r²SCAN and LAK are meta-GGAs, and HSE06 is a screened hybrid. A quadrupole coupling, as NMR sees it, is C_Q = eQV_zz/h, where V_zz is the largest principal value in size of the electric field gradient at the nucleus, with the atoms at rest and no spin. η is that tensor's asymmetry, from 0 to 1, and near 1 the sign of C_Q means little. Q is 2.85783 for ²H, −25.58 for ¹⁷O, 772 for ¹¹⁵In, 107 for ⁷¹Ga and 122 for ⁶⁷Zn, in mb (Pyykkö, Mol. Phys. 116, 1328, 2018), the last good to 8%. The cores are frozen, so their polarisation is left out. The atoms described are any H, any hydroxyl's O, the nearest metal to any H on metal and, where electrons are trapped, the nearby metal or pair of metals whose spheres gain most s electrons in r²SCAN. Beside an H, those must also match the metals that hold the electrons in our DFT code. If that leaves no O or no metal, the most changed one is added, which is that within 4 Å whose 1s level the defect moves most, up or down. In, Ga and Zn count as bonded to O within 2.65, 2.35 and 2.5 Å, and to H within 2.45, 2.2 and 2.25, and H to O within 1.3. Against PySCF's r²SCAN with all electrons in 11 small molecules, the gradients at In, Ga and Zn were on average 10 to 12% too small with the usual potentials, and 2 to 4% with semicore ones, which free the next s and p shells. With either they were about 4% too small at O, and 3% too large at H. In four cells of amorphous InGaZnO₄, semicore potentials raised In's by 10%, Ga's by 9% and Zn's by 4%. No value here is corrected for that. In five defects' cells with the usual potentials, a cutoff of 600 eV or four k-points moved an element's in r²SCAN by under 1% on average. No larger cell was tried, and no second code has repeated a film. Against seven measured couplings of Zn, Ga and O in crystalline oxides and hydroxides, r²SCAN's median miss was 20%, which misses our bar of 15%, LAK's 20% and HSE06's 18%. r²SCAN's were 20 to 26% too small at three Ga, 43% at the one Zn, and up to 17% too large at three O. With semicore potentials, which we tried afterwards, its median miss was 18%. We found none at In or H, or in a film. Sites with no such form, which can be most of them, give no value. Two sites that lead to one form count once, and a quantity is over those that have it in all its methods. The methods share their atoms, so they can agree on a difference that is only the sample's scatter."], "members": [{"member": "In:Ga:Zn = 0:1:2, cooled at 30 K/ps", "note": "Over 7 values, with a standard error of about 0.30. In 1, the form leaves a lasting rearrangement of the film.", "r²SCAN": 5.46, "LAK": 5.55, "HSE06": 5.56}, {"member": "In:Ga:Zn = 1:3:6, cooled at 10 K/ps", "note": "Over 8 values, with a standard error of about 0.38. In 1, the form relaxes to another structure in HSE06. In 1, the form leaves a lasting rearrangement of the film.", "r²SCAN": 5.5, "LAK": 5.66, "HSE06": 5.57}, {"member": "In:Ga:Zn = 1:1:2, cooled at 30 K/ps", "note": "Over 8 values, with a standard error of about 0.37. In 1, the form leaves a lasting rearrangement of the film.", "r²SCAN": 5.53, "LAK": 5.74, "HSE06": 5.59}, {"member": "In:Ga:Zn = 2:1:2, cooled at 10 K/ps", "note": "Over 7 values, with a standard error of about 0.40. In 2, the form relaxes to another structure in HSE06. In 1, the form leaves a lasting rearrangement of the film.", "r²SCAN": 5.02, "LAK": 5.16, "HSE06": 5.12}, {"member": "In:Ga:Zn = 3:1:2, cooled at 10 K/ps", "note": "Over 7 values, with a standard error of about 0.47. In 2, the form leaves a lasting rearrangement of the film.", "r²SCAN": 5.2, "LAK": 5.51, "HSE06": 5.21}], "agreement": {"margin": 0.66, "all methods": {"on_each_member's_sign": {"agree": 5, "disagree": 0}, "on_each_pair's_order": {"agree": 0, "disagree": 0, "too_close_to_tell": 10}}, "LAK against r²SCAN": {"on_each_member's_sign": {"agree": 5, "disagree": 0}, "on_each_pair's_order": {"agree": 0, "disagree": 0, "too_close_to_tell": 10}, "mean_difference": 0.182, "mean_absolute_difference_as_percent_of_the_mean_size": 3.4, "mean_absolute_difference_in_changes_between_members_as_percent_of_their_mean_size": null}, "HSE06 against r²SCAN": {"on_each_member's_sign": {"agree": 5, "disagree": 0}, "on_each_pair's_order": {"agree": 0, "disagree": 0, "too_close_to_tell": 10}, "mean_difference": 0.068, "mean_absolute_difference_as_percent_of_the_mean_size": 1.3, "mean_absolute_difference_in_changes_between_members_as_percent_of_their_mean_size": null}}}, {"quantity": "the mean over a film of the size of ¹⁷O's C_Q at the most changed O within 4 Å at charge 0, in MHz", "methods_and_checks": ["Plane-wave PAW DFT in VASP 6.6.1, with the potentials In_d, Ga_d_GW, Zn, O and H, at 450 eV, in a periodic amorphous cell of about 72 metal atoms, made self-consistent at the one k-point (¼, ¼, ¼). Each run begins with a rough one in PBEsol, which in a charged cell gives a BRMIX warning, as it starts from neutral atoms. Every run is a single point at a structure that r²SCAN relaxed in our DFT code, in a cell that a learned potential had quenched. A defect's structure is a minimum from a search about one site. It needn't be the lowest there, nor its charge the stable one. The cell has one defect for about 100 O, and a uniform background cancels any charge. Its O are matched to the perfect film's by the least movement, which also names any vacant site, and a distance from the defect is from the nearest of that site and its H. r²SCAN and LAK are meta-GGAs, and HSE06 is a screened hybrid. A quadrupole coupling, as NMR sees it, is C_Q = eQV_zz/h, where V_zz is the largest principal value in size of the electric field gradient at the nucleus, with the atoms at rest and no spin. η is that tensor's asymmetry, from 0 to 1, and near 1 the sign of C_Q means little. Q is 2.85783 for ²H, −25.58 for ¹⁷O, 772 for ¹¹⁵In, 107 for ⁷¹Ga and 122 for ⁶⁷Zn, in mb (Pyykkö, Mol. Phys. 116, 1328, 2018), the last good to 8%. The cores are frozen, so their polarisation is left out. The atoms described are any H, any hydroxyl's O, the nearest metal to any H on metal and, where electrons are trapped, the nearby metal or pair of metals whose spheres gain most s electrons in r²SCAN. Beside an H, those must also match the metals that hold the electrons in our DFT code. If that leaves no O or no metal, the most changed one is added, which is that within 4 Å whose 1s level the defect moves most, up or down. In, Ga and Zn count as bonded to O within 2.65, 2.35 and 2.5 Å, and to H within 2.45, 2.2 and 2.25, and H to O within 1.3. Against PySCF's r²SCAN with all electrons in 11 small molecules, the gradients at In, Ga and Zn were on average 10 to 12% too small with the usual potentials, and 2 to 4% with semicore ones, which free the next s and p shells. With either they were about 4% too small at O, and 3% too large at H. In four cells of amorphous InGaZnO₄, semicore potentials raised In's by 10%, Ga's by 9% and Zn's by 4%. No value here is corrected for that. In five defects' cells with the usual potentials, a cutoff of 600 eV or four k-points moved an element's in r²SCAN by under 1% on average. No larger cell was tried, and no second code has repeated a film. Against seven measured couplings of Zn, Ga and O in crystalline oxides and hydroxides, r²SCAN's median miss was 20%, which misses our bar of 15%, LAK's 20% and HSE06's 18%. r²SCAN's were 20 to 26% too small at three Ga, 43% at the one Zn, and up to 17% too large at three O. With semicore potentials, which we tried afterwards, its median miss was 18%. We found none at In or H, or in a film. Sites with no such form, which can be most of them, give no value. Two sites that lead to one form count once, and a quantity is over those that have it in all its methods. The methods share their atoms, so they can agree on a difference that is only the sample's scatter."], "members": [{"member": "In:Ga:Zn = 0:1:2, cooled at 30 K/ps", "note": "Over 7 values, with a standard error of about 0.38. In 3, the form leaves a lasting rearrangement of the film.", "r²SCAN": 3.28, "LAK": 3.08, "HSE06": 3.41}, {"member": "In:Ga:Zn = 1:3:6, cooled at 10 K/ps", "note": "Over 8 values, with a standard error of about 0.43. In 1, the form leaves a lasting rearrangement of the film.", "r²SCAN": 4.04, "LAK": 3.8, "HSE06": 4.21}, {"member": "In:Ga:Zn = 1:1:2, cooled at 30 K/ps", "note": "Over 8 values, with a standard error of about 0.50. In 2, the form leaves a lasting rearrangement of the film.", "r²SCAN": 2.67, "LAK": 2.51, "HSE06": 2.77}, {"member": "In:Ga:Zn = 2:1:2, cooled at 10 K/ps", "note": "Over 7 values, with a standard error of about 0.19. In 3, the form leaves a lasting rearrangement of the film.", "r²SCAN": 3.0, "LAK": 2.8, "HSE06": 3.13}, {"member": "In:Ga:Zn = 3:1:2, cooled at 10 K/ps", "note": "Over 8 values, with a standard error of about 0.52. In 3, the form leaves a lasting rearrangement of the film. In 1, the form lies over another that a wider search found at its site.", "r²SCAN": 3.49, "LAK": 3.25, "HSE06": 3.65}], "agreement": {"margin": 0.73, "all methods": {"on_each_member's_sign": {"agree": 5, "disagree": 0}, "on_each_pair's_order": {"agree": 3, "disagree": 0, "too_close_to_tell": 7}}, "LAK against r²SCAN": {"on_each_member's_sign": {"agree": 5, "disagree": 0}, "on_each_pair's_order": {"agree": 3, "disagree": 0, "too_close_to_tell": 7}, "mean_difference": -0.208, "mean_absolute_difference_as_percent_of_the_mean_size": 6.3, "mean_absolute_difference_in_changes_between_members_as_percent_of_their_mean_size": null}, "HSE06 against r²SCAN": {"on_each_member's_sign": {"agree": 5, "disagree": 0}, "on_each_pair's_order": {"agree": 4, "disagree": 0, "too_close_to_tell": 6}, "mean_difference": 0.138, "mean_absolute_difference_as_percent_of_the_mean_size": 4.2, "mean_absolute_difference_in_changes_between_members_as_percent_of_their_mean_size": null}}}, {"quantity": "the mean over a film of the size of ⁶⁷Zn's C_Q at the nearest metal to an H on metal at charge 0, in MHz", "methods_and_checks": ["Plane-wave PAW DFT in VASP 6.6.1, with the potentials In_d, Ga_d_GW, Zn, O and H, at 450 eV, in a periodic amorphous cell of about 72 metal atoms, made self-consistent at the one k-point (¼, ¼, ¼). Each run begins with a rough one in PBEsol, which in a charged cell gives a BRMIX warning, as it starts from neutral atoms. Every run is a single point at a structure that r²SCAN relaxed in our DFT code, in a cell that a learned potential had quenched. A defect's structure is a minimum from a search about one site. It needn't be the lowest there, nor its charge the stable one. The cell has one defect for about 100 O, and a uniform background cancels any charge. Its O are matched to the perfect film's by the least movement, which also names any vacant site, and a distance from the defect is from the nearest of that site and its H. r²SCAN and LAK are meta-GGAs, and HSE06 is a screened hybrid. A quadrupole coupling, as NMR sees it, is C_Q = eQV_zz/h, where V_zz is the largest principal value in size of the electric field gradient at the nucleus, with the atoms at rest and no spin. η is that tensor's asymmetry, from 0 to 1, and near 1 the sign of C_Q means little. Q is 2.85783 for ²H, −25.58 for ¹⁷O, 772 for ¹¹⁵In, 107 for ⁷¹Ga and 122 for ⁶⁷Zn, in mb (Pyykkö, Mol. Phys. 116, 1328, 2018), the last good to 8%. The cores are frozen, so their polarisation is left out. The atoms described are any H, any hydroxyl's O, the nearest metal to any H on metal and, where electrons are trapped, the nearby metal or pair of metals whose spheres gain most s electrons in r²SCAN. Beside an H, those must also match the metals that hold the electrons in our DFT code. If that leaves no O or no metal, the most changed one is added, which is that within 4 Å whose 1s level the defect moves most, up or down. In, Ga and Zn count as bonded to O within 2.65, 2.35 and 2.5 Å, and to H within 2.45, 2.2 and 2.25, and H to O within 1.3. Against PySCF's r²SCAN with all electrons in 11 small molecules, the gradients at In, Ga and Zn were on average 10 to 12% too small with the usual potentials, and 2 to 4% with semicore ones, which free the next s and p shells. With either they were about 4% too small at O, and 3% too large at H. In four cells of amorphous InGaZnO₄, semicore potentials raised In's by 10%, Ga's by 9% and Zn's by 4%. No value here is corrected for that. In five defects' cells with the usual potentials, a cutoff of 600 eV or four k-points moved an element's in r²SCAN by under 1% on average. No larger cell was tried, and no second code has repeated a film. Against seven measured couplings of Zn, Ga and O in crystalline oxides and hydroxides, r²SCAN's median miss was 20%, which misses our bar of 15%, LAK's 20% and HSE06's 18%. r²SCAN's were 20 to 26% too small at three Ga, 43% at the one Zn, and up to 17% too large at three O. With semicore potentials, which we tried afterwards, its median miss was 18%. We found none at In or H, or in a film. Sites with no such form, which can be most of them, give no value. Two sites that lead to one form count once, and a quantity is over those that have it in all its methods. The methods share their atoms, so they can agree on a difference that is only the sample's scatter."], "members": [{"member": "In:Ga:Zn = 0:1:2, cooled at 30 K/ps", "note": "Over 7 values, with a standard error of about 5.0. In 3, the form leaves a lasting rearrangement of the film.", "r²SCAN": 25.4, "LAK": 25.7, "HSE06": 26.2}, {"member": "In:Ga:Zn = 1:3:6, cooled at 10 K/ps", "note": "Over 7 values, with a standard error of about 4.2.", "r²SCAN": 30.0, "LAK": 30.6, "HSE06": 30.9}, {"member": "In:Ga:Zn = 1:1:2, cooled at 30 K/ps", "note": "Over 7 values, with a standard error of about 2.8. In 1, the form leaves a lasting rearrangement of the film.", "r²SCAN": 19.6, "LAK": 19.9, "HSE06": 20.0}, {"member": "In:Ga:Zn = 2:1:2, cooled at 10 K/ps", "note": "Over 4 values, with a standard error of about 4.0. In 3, the form leaves a lasting rearrangement of the film.", "r²SCAN": 23.2, "LAK": 23.6, "HSE06": 23.7}, {"member": "In:Ga:Zn = 3:1:2, cooled at 10 K/ps", "note": "Over 5 values, with a standard error of about 4.3. In 1, the form leaves a lasting rearrangement of the film. In 1, the form lies over another that a wider search found at its site.", "r²SCAN": 22.6, "LAK": 23.0, "HSE06": 23.2}], "agreement": {"margin": 7.0, "all methods": {"on_each_member's_sign": {"agree": 5, "disagree": 0}, "on_each_pair's_order": {"agree": 2, "disagree": 0, "too_close_to_tell": 8}}, "LAK against r²SCAN": {"on_each_member's_sign": {"agree": 5, "disagree": 0}, "on_each_pair's_order": {"agree": 2, "disagree": 0, "too_close_to_tell": 8}, "mean_difference": 0.4, "mean_absolute_difference_as_percent_of_the_mean_size": 1.7, "mean_absolute_difference_in_changes_between_members_as_percent_of_their_mean_size": null}, "HSE06 against r²SCAN": {"on_each_member's_sign": {"agree": 5, "disagree": 0}, "on_each_pair's_order": {"agree": 2, "disagree": 0, "too_close_to_tell": 8}, "mean_difference": 0.64, "mean_absolute_difference_as_percent_of_the_mean_size": 2.6, "mean_absolute_difference_in_changes_between_members_as_percent_of_their_mean_size": null}}}, {"quantity": "the mean over a film of the size of ⁷¹Ga's C_Q at the nearest metal to an H on metal at charge +2, in MHz", "methods_and_checks": ["Plane-wave PAW DFT in VASP 6.6.1, with the potentials In_d, Ga_d_GW, Zn, O and H, at 450 eV, in a periodic amorphous cell of about 72 metal atoms, made self-consistent at the one k-point (¼, ¼, ¼). Each run begins with a rough one in PBEsol, which in a charged cell gives a BRMIX warning, as it starts from neutral atoms. Every run is a single point at a structure that r²SCAN relaxed in our DFT code, in a cell that a learned potential had quenched. A defect's structure is a minimum from a search about one site. It needn't be the lowest there, nor its charge the stable one. The cell has one defect for about 100 O, and a uniform background cancels any charge. Its O are matched to the perfect film's by the least movement, which also names any vacant site, and a distance from the defect is from the nearest of that site and its H. r²SCAN and LAK are meta-GGAs, and HSE06 is a screened hybrid. A quadrupole coupling, as NMR sees it, is C_Q = eQV_zz/h, where V_zz is the largest principal value in size of the electric field gradient at the nucleus, with the atoms at rest and no spin. η is that tensor's asymmetry, from 0 to 1, and near 1 the sign of C_Q means little. Q is 2.85783 for ²H, −25.58 for ¹⁷O, 772 for ¹¹⁵In, 107 for ⁷¹Ga and 122 for ⁶⁷Zn, in mb (Pyykkö, Mol. Phys. 116, 1328, 2018), the last good to 8%. The cores are frozen, so their polarisation is left out. The atoms described are any H, any hydroxyl's O, the nearest metal to any H on metal and, where electrons are trapped, the nearby metal or pair of metals whose spheres gain most s electrons in r²SCAN. Beside an H, those must also match the metals that hold the electrons in our DFT code. If that leaves no O or no metal, the most changed one is added, which is that within 4 Å whose 1s level the defect moves most, up or down. In, Ga and Zn count as bonded to O within 2.65, 2.35 and 2.5 Å, and to H within 2.45, 2.2 and 2.25, and H to O within 1.3. Against PySCF's r²SCAN with all electrons in 11 small molecules, the gradients at In, Ga and Zn were on average 10 to 12% too small with the usual potentials, and 2 to 4% with semicore ones, which free the next s and p shells. With either they were about 4% too small at O, and 3% too large at H. In four cells of amorphous InGaZnO₄, semicore potentials raised In's by 10%, Ga's by 9% and Zn's by 4%. No value here is corrected for that. In five defects' cells with the usual potentials, a cutoff of 600 eV or four k-points moved an element's in r²SCAN by under 1% on average. No larger cell was tried, and no second code has repeated a film. Against seven measured couplings of Zn, Ga and O in crystalline oxides and hydroxides, r²SCAN's median miss was 20%, which misses our bar of 15%, LAK's 20% and HSE06's 18%. r²SCAN's were 20 to 26% too small at three Ga, 43% at the one Zn, and up to 17% too large at three O. With semicore potentials, which we tried afterwards, its median miss was 18%. We found none at In or H, or in a film. Sites with no such form, which can be most of them, give no value. Two sites that lead to one form count once, and a quantity is over those that have it in all its methods. The methods share their atoms, so they can agree on a difference that is only the sample's scatter."], "members": [{"member": "In:Ga:Zn = 0:1:2, cooled at 30 K/ps", "note": "Over 4 values, with a standard error of about 1.8.", "r²SCAN": 16.6, "LAK": 16.7, "HSE06": 17.3}, {"member": "In:Ga:Zn = 1:3:6, cooled at 10 K/ps", "note": "Over 6 values, with a standard error of about 2.1. In 1, the form relaxes to another structure in HSE06. In 1, the form leaves a lasting rearrangement of the film.", "r²SCAN": 18.7, "LAK": 18.7, "HSE06": 19.4}], "agreement": {"margin": 3.0, "all methods": {"on_each_member's_sign": {"agree": 2, "disagree": 0}, "on_each_pair's_order": {"agree": 0, "disagree": 0, "too_close_to_tell": 1}}, "LAK against r²SCAN": {"on_each_member's_sign": {"agree": 2, "disagree": 0}, "on_each_pair's_order": {"agree": 0, "disagree": 0, "too_close_to_tell": 1}, "mean_difference": 0.05, "mean_absolute_difference_as_percent_of_the_mean_size": 0.3, "mean_absolute_difference_in_changes_between_members_as_percent_of_their_mean_size": null}, "HSE06 against r²SCAN": {"on_each_member's_sign": {"agree": 2, "disagree": 0}, "on_each_pair's_order": {"agree": 0, "disagree": 0, "too_close_to_tell": 1}, "mean_difference": 0.7, "mean_absolute_difference_as_percent_of_the_mean_size": 4.0, "mean_absolute_difference_in_changes_between_members_as_percent_of_their_mean_size": null}}}, {"quantity": "the mean over a film of the size of ⁷¹Ga's C_Q at the nearest metal to an H on metal at charge 0, in MHz", "methods_and_checks": ["Plane-wave PAW DFT in VASP 6.6.1, with the potentials In_d, Ga_d_GW, Zn, O and H, at 450 eV, in a periodic amorphous cell of about 72 metal atoms, made self-consistent at the one k-point (¼, ¼, ¼). Each run begins with a rough one in PBEsol, which in a charged cell gives a BRMIX warning, as it starts from neutral atoms. Every run is a single point at a structure that r²SCAN relaxed in our DFT code, in a cell that a learned potential had quenched. A defect's structure is a minimum from a search about one site. It needn't be the lowest there, nor its charge the stable one. The cell has one defect for about 100 O, and a uniform background cancels any charge. Its O are matched to the perfect film's by the least movement, which also names any vacant site, and a distance from the defect is from the nearest of that site and its H. r²SCAN and LAK are meta-GGAs, and HSE06 is a screened hybrid. A quadrupole coupling, as NMR sees it, is C_Q = eQV_zz/h, where V_zz is the largest principal value in size of the electric field gradient at the nucleus, with the atoms at rest and no spin. η is that tensor's asymmetry, from 0 to 1, and near 1 the sign of C_Q means little. Q is 2.85783 for ²H, −25.58 for ¹⁷O, 772 for ¹¹⁵In, 107 for ⁷¹Ga and 122 for ⁶⁷Zn, in mb (Pyykkö, Mol. Phys. 116, 1328, 2018), the last good to 8%. The cores are frozen, so their polarisation is left out. The atoms described are any H, any hydroxyl's O, the nearest metal to any H on metal and, where electrons are trapped, the nearby metal or pair of metals whose spheres gain most s electrons in r²SCAN. Beside an H, those must also match the metals that hold the electrons in our DFT code. If that leaves no O or no metal, the most changed one is added, which is that within 4 Å whose 1s level the defect moves most, up or down. In, Ga and Zn count as bonded to O within 2.65, 2.35 and 2.5 Å, and to H within 2.45, 2.2 and 2.25, and H to O within 1.3. Against PySCF's r²SCAN with all electrons in 11 small molecules, the gradients at In, Ga and Zn were on average 10 to 12% too small with the usual potentials, and 2 to 4% with semicore ones, which free the next s and p shells. With either they were about 4% too small at O, and 3% too large at H. In four cells of amorphous InGaZnO₄, semicore potentials raised In's by 10%, Ga's by 9% and Zn's by 4%. No value here is corrected for that. In five defects' cells with the usual potentials, a cutoff of 600 eV or four k-points moved an element's in r²SCAN by under 1% on average. No larger cell was tried, and no second code has repeated a film. Against seven measured couplings of Zn, Ga and O in crystalline oxides and hydroxides, r²SCAN's median miss was 20%, which misses our bar of 15%, LAK's 20% and HSE06's 18%. r²SCAN's were 20 to 26% too small at three Ga, 43% at the one Zn, and up to 17% too large at three O. With semicore potentials, which we tried afterwards, its median miss was 18%. We found none at In or H, or in a film. Sites with no such form, which can be most of them, give no value. Two sites that lead to one form count once, and a quantity is over those that have it in all its methods. The methods share their atoms, so they can agree on a difference that is only the sample's scatter."], "members": [{"member": "In:Ga:Zn = 0:1:2, cooled at 30 K/ps", "note": "Over 7 values, with a standard error of about 1.4. In 3, the form leaves a lasting rearrangement of the film.", "r²SCAN": 17.0, "LAK": 17.0, "HSE06": 17.4}, {"member": "In:Ga:Zn = 1:3:6, cooled at 10 K/ps", "note": "Over 7 values, with a standard error of about 3.1. In 1, the form leaves a lasting rearrangement of the film.", "r²SCAN": 18.7, "LAK": 18.7, "HSE06": 19.4}], "agreement": {"margin": 4.4, "all methods": {"on_each_member's_sign": {"agree": 2, "disagree": 0}, "on_each_pair's_order": {"agree": 0, "disagree": 0, "too_close_to_tell": 1}}, "LAK against r²SCAN": {"on_each_member's_sign": {"agree": 2, "disagree": 0}, "on_each_pair's_order": {"agree": 0, "disagree": 0, "too_close_to_tell": 1}, "mean_difference": 0.0, "mean_absolute_difference_as_percent_of_the_mean_size": 0.0, "mean_absolute_difference_in_changes_between_members_as_percent_of_their_mean_size": null}, "HSE06 against r²SCAN": {"on_each_member's_sign": {"agree": 2, "disagree": 0}, "on_each_pair's_order": {"agree": 0, "disagree": 0, "too_close_to_tell": 1}, "mean_difference": 0.55, "mean_absolute_difference_as_percent_of_the_mean_size": 3.1, "mean_absolute_difference_in_changes_between_members_as_percent_of_their_mean_size": null}}}, {"quantity": "the mean over a film of the size of ¹¹⁵In's C_Q at the nearest metal to an H on metal at charge 0, in MHz", "methods_and_checks": ["Plane-wave PAW DFT in VASP 6.6.1, with the potentials In_d, Ga_d_GW, Zn, O and H, at 450 eV, in a periodic amorphous cell of about 72 metal atoms, made self-consistent at the one k-point (¼, ¼, ¼). Each run begins with a rough one in PBEsol, which in a charged cell gives a BRMIX warning, as it starts from neutral atoms. Every run is a single point at a structure that r²SCAN relaxed in our DFT code, in a cell that a learned potential had quenched. A defect's structure is a minimum from a search about one site. It needn't be the lowest there, nor its charge the stable one. The cell has one defect for about 100 O, and a uniform background cancels any charge. Its O are matched to the perfect film's by the least movement, which also names any vacant site, and a distance from the defect is from the nearest of that site and its H. r²SCAN and LAK are meta-GGAs, and HSE06 is a screened hybrid. A quadrupole coupling, as NMR sees it, is C_Q = eQV_zz/h, where V_zz is the largest principal value in size of the electric field gradient at the nucleus, with the atoms at rest and no spin. η is that tensor's asymmetry, from 0 to 1, and near 1 the sign of C_Q means little. Q is 2.85783 for ²H, −25.58 for ¹⁷O, 772 for ¹¹⁵In, 107 for ⁷¹Ga and 122 for ⁶⁷Zn, in mb (Pyykkö, Mol. Phys. 116, 1328, 2018), the last good to 8%. The cores are frozen, so their polarisation is left out. The atoms described are any H, any hydroxyl's O, the nearest metal to any H on metal and, where electrons are trapped, the nearby metal or pair of metals whose spheres gain most s electrons in r²SCAN. Beside an H, those must also match the metals that hold the electrons in our DFT code. If that leaves no O or no metal, the most changed one is added, which is that within 4 Å whose 1s level the defect moves most, up or down. In, Ga and Zn count as bonded to O within 2.65, 2.35 and 2.5 Å, and to H within 2.45, 2.2 and 2.25, and H to O within 1.3. Against PySCF's r²SCAN with all electrons in 11 small molecules, the gradients at In, Ga and Zn were on average 10 to 12% too small with the usual potentials, and 2 to 4% with semicore ones, which free the next s and p shells. With either they were about 4% too small at O, and 3% too large at H. In four cells of amorphous InGaZnO₄, semicore potentials raised In's by 10%, Ga's by 9% and Zn's by 4%. No value here is corrected for that. In five defects' cells with the usual potentials, a cutoff of 600 eV or four k-points moved an element's in r²SCAN by under 1% on average. No larger cell was tried, and no second code has repeated a film. Against seven measured couplings of Zn, Ga and O in crystalline oxides and hydroxides, r²SCAN's median miss was 20%, which misses our bar of 15%, LAK's 20% and HSE06's 18%. r²SCAN's were 20 to 26% too small at three Ga, 43% at the one Zn, and up to 17% too large at three O. With semicore potentials, which we tried afterwards, its median miss was 18%. We found none at In or H, or in a film. Sites with no such form, which can be most of them, give no value. Two sites that lead to one form count once, and a quantity is over those that have it in all its methods. The methods share their atoms, so they can agree on a difference that is only the sample's scatter."], "members": [{"member": "In:Ga:Zn = 1:1:2, cooled at 30 K/ps", "note": "Over 7 values, with a standard error of about 43. In 2, the form leaves a lasting rearrangement of the film.", "r²SCAN": 336.0, "LAK": 333.0, "HSE06": 352.0}, {"member": "In:Ga:Zn = 2:1:2, cooled at 10 K/ps", "note": "Over 7 values, with a standard error of about 51. In 2, the form leaves a lasting rearrangement of the film.", "r²SCAN": 282.0, "LAK": 281.0, "HSE06": 296.0}, {"member": "In:Ga:Zn = 3:1:2, cooled at 10 K/ps", "note": "Over 8 values, with a standard error of about 20. In 3, the form leaves a lasting rearrangement of the film. In 1, the form lies over another that a wider search found at its site.", "r²SCAN": 196.0, "LAK": 194.0, "HSE06": 207.0}], "agreement": {"margin": 72.0, "all methods": {"on_each_member's_sign": {"agree": 3, "disagree": 0}, "on_each_pair's_order": {"agree": 2, "disagree": 0, "too_close_to_tell": 1}}, "LAK against r²SCAN": {"on_each_member's_sign": {"agree": 3, "disagree": 0}, "on_each_pair's_order": {"agree": 2, "disagree": 0, "too_close_to_tell": 1}, "mean_difference": -2.0, "mean_absolute_difference_as_percent_of_the_mean_size": 0.7, "mean_absolute_difference_in_changes_between_members_as_percent_of_their_mean_size": 1.4}, "HSE06 against r²SCAN": {"on_each_member's_sign": {"agree": 3, "disagree": 0}, "on_each_pair's_order": {"agree": 2, "disagree": 0, "too_close_to_tell": 1}, "mean_difference": 13.7, "mean_absolute_difference_as_percent_of_the_mean_size": 5.0, "mean_absolute_difference_in_changes_between_members_as_percent_of_their_mean_size": 3.6}}}]}